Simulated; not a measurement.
{"formula": "NaLiCoO3", "space_group": "C2/c", "property": "altermagnetism and spin splitting", "method": {"name": "r²SCAN+U (U = 2.3 eV on Co)", "program": "dft", "known_error": "Its classing of a given order agreed with a second analysis for all 137 antiferromagnets in our tests, so it is as sure as the calculated order and structure."}, "notes": ["These values belong to the calculated collinear order, which may well not be the real one, and another order would have others.", "The remaining notes are on the crystal's structure and ground state.", "In our tests on oxides, the gap in r²SCAN with a U missed measured ones by 0.5 eV on average, and was about as often too wide as too narrow.", "r²SCAN+U can choose the wrong magnetic order, or give one to a crystal that really has none."], "values": {"is_altermagnet": false, "largest_spin_moment_within_a_sphere_μB": 2.12}, "structure": {"cell": {"a": 5.07, "b": 9.99, "c": 5.005, "beta": 101.82}, "sites": [["Na", "4e", 0, 0.2455, 0.25], ["Li", "4e", 0, 0.9319, 0.25], ["Co", "4e", 0, 0.5659, 0.25], ["O", "4e", 0, 0.7375, 0.25], ["O", "8f", 0.2307, 0.454, 0.5075]], "relaxed_in": "r²SCAN+U (U = 2.3 eV on Co)", "starting_structure": "a calculated one from the Alexandria database"}, "ground_state": {"method": "r²SCAN+U", "program": "dft", "energy_above_hull_meV_per_atom": 68, "magnetic_order": "antiferromagnetic"}, "notes_on_the_results": {"notes": ["In the calculated order, spins are opposed in all of the Co–Co pairs at 2.83 Å. The real crystal's pattern can be another.", "It isn't an altermagnet, since an inversion takes one spin's atoms to the other's, which makes the two spins' bands the same at every k-point. None of the orders that were searched is one."]}}